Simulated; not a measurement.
{"formula": "Sr2Si5N8", "space_group": "Pmn2_1", "property": "relaxed structure and ground state", "method": {"name": "optB88-vdW", "program": "VASP 6.6.1", "in_general": "The crystal is relaxed with density functional theory in VASP, a plane-wave PAW code, using optB88-vdW, a nonlocal van der Waals functional, with spin. DFT starts from a learned potential's guess (PET-MAD or PET-OMat) where that lies near the starting structure, and from the starting structure too where the guess goes far. A few collinear magnetic orders are tried wherever a moment survives, and the relaxation keeps the starting symmetry unless such an order lowers it. All this is at 0 K, for perfectly ordered crystals, without zero-point energy, spin–orbit coupling or a Hubbard U. VASP gives the energies, forces and stresses, and our own optimiser moves the atoms and the cell, with the stress corrected for the finite cutoff."}, "structure": {"cell": {"a": 5.737, "b": 6.847, "c": 9.387}, "sites": [["Sr", "2a", 0, 0.1172, 0], ["Sr", "2a", 0, 0.1285, 0.3668], ["Si", "2a", 0, 0.5804, 0.9061], ["Si", "2a", 0, 0.5984, 0.4651], ["Si", "2a", 0, 0.9453, 0.6898], ["Si", "4b", 0.2479, 0.6672, 0.1841], ["N", "2a", 0, 0.4133, 0.5935], ["N", "2a", 0, 0.5724, 0.0955], ["N", "2a", 0, 0.8111, 0.8464], ["N", "2a", 0, 0.8268, 0.5283], ["N", "4b", 0.2488, 0.0862, 0.6953], ["N", "4b", 0.2493, 0.5556, 0.3559]], "relaxed_in": "optB88-vdW", "starting_structure": "a calculated one from the Materials Project", "before_relaxation": {"space_group": "Pmn2_1", "cell": {"a": 5.708, "b": 6.839, "c": 9.331}, "sites": [["Sr", "2a", 0, 0.1175, 0], ["Sr", "2a", 0, 0.1288, 0.3683], ["Si", "2a", 0, 0.5801, 0.907], ["Si", "2a", 0, 0.5981, 0.4662], ["Si", "2a", 0, 0.9453, 0.6907], ["Si", "4b", 0.2483, 0.6672, 0.1852], ["N", "2a", 0, 0.4141, 0.5949], ["N", "2a", 0, 0.5747, 0.0964], ["N", "2a", 0, 0.8091, 0.8459], ["N", "2a", 0, 0.8251, 0.5301], ["N", "4b", 0.247, 0.0873, 0.6963], ["N", "4b", 0.2494, 0.5559, 0.3571]]}}, "values": {"volume_Å3_per_atom": 12.29, "density_g_per_cm3": 3.85, "formation_energy_eV_per_atom": -1.34, "band_gap_eV": 3.2, "least_direct_gap_eV": 3.24, "magnetic_order": "none"}, "notes_on_the_results": {"notes": ["Relaxed Sr₂Si₅N₈: space group Pmn2_1, 30 atoms in the primitive cell, 12.29 Å³ per atom, 3.85 g/cm³", "Neighbours: Sr1 has 10 N at 2.54 to 3.24 Å and 1 Si at 3.14 Å [1 more N at 3.84 Å]. Sr2 has 8 N (6 at 2.56 to 2.90 and 2 at 3.26 Å) [2 more N at 3.41 Å]. Si1, Si2 and Si4 have 4 N at 1.67 to 1.79 Å [SiN₄ tetrahedron, angles 104 to 116°]. Si3 has 4 N (3 at 1.72 and 1 at 1.73 Å) [SiN₄ tetrahedron, angles 106 to 120°]. N1 has 3 Si (1 at 1.75 and 2 at 1.77 Å) and 1 Sr at 2.89 Å. N2 has 3 Si (2 at 1.77 and 1 at 1.78 Å) and 1 Sr at 3.24 Å. N3 and N4 have 2 Si at 1.67 to 1.73 Å (139 to 142° apart) and 3 Sr (1 at 2.54 to 2.56 and 2 at 2.90 to 2.91 Å). N5 has 2 Si at 1.69 and 1.72 Å (124° apart) and 3 Sr (1 at 2.61, 1 at 2.72 and 1 at 3.20 Å). N6 has 3 Si (2 at 1.78 and 1 at 1.79 Å) and 2 Sr at 2.99 and 3.26 Å. The shortest Si–Si distance is 2.84 Å and Sr–Sr 3.44 Å.", "Formation energy: −1.340 eV per atom, from fcc Sr (space group Fm-3m), Si (space group Fd-3m) and N₂ molecules.", "Magnetism: no moments survive from a start with parallel spins.", "Band gap (optB88-vdW): 3.20 eV, indirect, from a point near k = (0.01, 0.21, 0.02) to Γ. At their nearest, the two edges' k-points lie 0.19 Å⁻¹ apart. The least direct gap is 3.24 eV, at Γ. Here k is in the reciprocal axes of the conventional cell."]}, "run_times": {"this_calculation": ["VASP, optB88-vdW single point, 2 runs (30 atoms): 2.2 min (72 k-points) and 3.9 min (18 k-points, spin-polarised, light settings) on 32 vCPUs (Intel Xeon).", "The learned potential PET-OMat, finite-difference Hessian to precondition DFT's relaxation (30 atoms): 17 s on 4 vCPUs (AMD EPYC).", "VASP, optB88-vdW relaxation (30 atoms, 18 k-points, 4 steps): 3.5 min on 32 vCPUs (Intel Xeon).", "VASP, optB88-vdW single point with band energies (30 atoms, 24 k-points, bands at 101 k-points): 5.8 min on 32 vCPUs (Intel Xeon).", "Together these used 8.2 vCPU-hours."]}}